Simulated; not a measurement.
{"formula": "CoRhZnGa", "space_group": "F-43m", "property": "magnetic ground state among collinear orders", "method": {"name": "r²SCAN", "program": "dft", "known_error": "On metals of V to Ni other than oxides and halides in our tests, it told rightly whether a magnet has a net moment or is an antiferromagnet in 82 of 96, made strong magnets' net moments 14% too large on average, and gave moments to 13 of 22 that have no magnetic order. Its competing phases and elements may have used any of our builds. Put on one zero, their energies agreed within 0.13 meV per atom in nine of ten, but about one magnetic run in fifty ended in another state."}, "notes": ["The moments are spins alone, and a site's is that within a sphere whose radius is about 0.4 of its atom's shortest bond.", "r²SCAN puts the magnetic metals Cr, Fe and Co too low in energy beside many of their compounds, so one that has been made can seem unstable, most of all where that element is among its competing phases.", "Plain r²SCAN's moments in the antiferromagnetic metals that we tested were about right where the measured ones are large, but 1 to 2 μB too high where those are about 2 μB or less. Plain r²SCAN also gives moments, small or large, to many metals that have no magnetic order."], "caution": "Some of these results are doubtful; see the notes after them.", "values": {"magnetic_order": "antiferromagnetic", "kind_of_order_is_decided_in_this_method": true, "net_moment_μB_per_formula_unit": 0.0, "site_moments_μB": {"Co": [1.32, -1.32]}, "list_of_orders": [{"order": "the ground state's order (spins opposed in half of the Co–Co pairs at 4.14 Å and all at 5.86 Å)", "energy_meV_per_magnetic_atom": -109}, {"order": "spins opposed in 2/3 of the Co–Co pairs at 4.14 Å and 1/3 at 5.86 Å", "energy_meV_per_magnetic_atom": -16.4}, {"order": "parallel spins (0.7 μB on Co)", "energy_meV_per_magnetic_atom": 0}, {"order": "no moments", "energy_meV_per_magnetic_atom": 17.0}]}, "structure": {"cell": {"a": 5.888}, "sites": [["Co", "4a", 0, 0, 0], ["Rh", "4b", 0.5, 0.5, 0.5], ["Zn", "4c", 0.25, 0.25, 0.25], ["Ga", "4d", 0.75, 0.75, 0.75]], "relaxed_in": "r²SCAN", "starting_structure": "a calculated one from the Open Quantum Materials Database"}, "ground_state": {"method": "r²SCAN", "program": "dft", "energy_above_hull_meV_per_atom": 44}, "notes_on_the_results": {"notes": ["By their coarse meshes of k-points, the list's energies can be several meV off.", "Spins are opposed in half of the Co–Co pairs at 4.16 Å and in all at 5.89 Å. The spins form alternating (111) layers, 3.4 Å apart.", "This is the lowest state found from six collinear starts. The list's distances and energies, per Co, are from rougher runs with fewer k-points, on the structure relaxed from parallel spins. With the two compared states relaxed and with the full k-points, this state lies 118 meV per Co below parallel spins. The list leaves out further states, from +17.8 up."]}}